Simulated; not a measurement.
{"formula": "Tl2Ag2PuTe4", "space_group": "C2/m", "property": "effective masses", "method": {"name": "r²SCAN+rVV10 without spin–orbit coupling or phonons, as the bare bands' conductivity masses, averaged over each edge's carriers at 300 K", "program": "The DFT code and BoltzTraP2 26.3.1", "known_error": "We have no test on magnets or on f bands, whose masses depend strongly on the functional."}, "notes": ["A carrier's mass is the harmonic mean over directions.", "The distance to the next band is the least at one k-point, among the states within 0.1 eV of the edge.", "The masses are averaged over magnetic domains.", "The moments are held in their order, which a real crystal may have lost at 300 K. Another order, even of nearly the same energy, can halve or double a heavy mass.", "In reality an actinide's 5f bands are much changed by spin–orbit coupling and by correlation, which are left out, so the figures for any edge that is made of them are only a rough guide.", "The remaining notes are on the crystal's structure and ground state.", "A partly filled 5f shell has several states in r²SCAN, and a calculation can end in one that is up to 0.1 eV per atom above the lowest, with another gap and another ranking of the magnetic orders.", "r²SCAN+rVV10 can choose the wrong magnetic order, or give one to a crystal that really has none."], "caution": "Some of these results are doubtful; see the notes after them.", "structure": {"cell": {"a": 15.961, "b": 4.425, "c": 8.348, "beta": 111.06}, "sites": [["Tl", "4i", 0.1312, 0, 0.5746], ["Ag", "4i", 0.314, 0, 0.0085], ["Pu", "2a", 0, 0, 0], ["Te", "4i", 0.2021, 0, 0.215], ["Te", "4i", 0.4889, 0, 0.2487]], "relaxed_in": "r²SCAN+rVV10", "starting_structure": "a calculated one from the Alexandria database"}, "values": {"electron_mass_mₑ": 2.6, "electron_masses_by_direction_mₑ": {"at 8° from a": 1.4, "along b": 2.7, "at 8° from the normal to the ab plane": 10}, "electron_density_of_states_mass_mₑ": 4.6, "effective_density_of_conduction_states_at_300_K_per_cm3": 2.5e+20, "distance_to_the_next_conduction_band_of_its_spin_eV": 0.01, "hole_mass_mₑ": 0.92, "hole_masses_by_direction_mₑ": {"along b": 0.36, "at 3° from c": 2.6, "at 3° from the normal to the bc plane": 7.5}, "hole_density_of_states_mass_mₑ": 1.5, "effective_density_of_valence_states_at_300_K_per_cm3": 4.7e+19, "distance_to_the_next_valence_band_of_its_spin_eV": 0.03}, "ground_state": {"method": "r²SCAN+rVV10", "program": "dft", "energy_above_hull_meV_per_atom": 3, "magnetic_order": "antiferromagnetic"}, "notes_on_the_results": {"notes": ["HSE06 leaves no gap, so the real crystal may be a semimetal without these band edges.", "The magnetic cell is twice as large as the crystal's primitive cell. That folds the bands, so the next band can be the same one, brought from another wavevector.", "The remaining notes are on the crystal's structure and ground state.", "The ground state's moments on plutonium are the spins alone, without the orbital moments that spin–orbit coupling brings. The real moments on plutonium, and their order, may be quite different, or they may vanish.", "The ground state's band edges weren't searched for again with spin–orbit coupling, so its gap with that may be too wide.", "In r²SCAN+rVV10, a gap as narrow as this crystal's is often half the real one, or less."]}, "run_times": {"this_property": ["r²SCAN+rVV10 single point with band energies, 5 runs (18 atoms, 96 k-points, spin-polarised): from 5.0 min (bands at 320 k-points) to 13 min (bands at 266 k-points) on 16 vCPUs, summing to 37 min.", "BoltzTraP2, band interpolation and Boltzmann transport (18 atoms, 16 bands, 569 irreducible k-points): 9 s on 4 vCPUs (AMD EPYC).", "Together these used 9.8 vCPU-hours."]}}